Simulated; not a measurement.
{"formula": "Sr2Pd6In", "space_group": "C2/m", "property": "orbital make-up of the electronic states", "method": {"name": "r²SCAN, with Löwdin's projections of the states", "program": "our DFT code", "known_error": "In our tests on 61 crystals, our DFT code and VASP agreed within 0.05 eV on a centre and 1 point on a share nine times in ten, but another choice of orbitals often changes a share by 10 to 60% of itself, and typically moves a centre by 0.1 eV, or by 0.3 for an early metal's d and 0.7 for a metal's p."}, "notes": ["Our DFT code projects the states on free atoms' orbitals, made orthogonal by Löwdin's method, and our own script averages over energy, so counts and shares are approximate.", "A shell's centre is the mean energy of the middle 80% of its filled states, over all its element's atoms, and its marks are the means around their 10% and 90% points. Its count includes its share of the bonds, so a formally empty shell has one too.", "Energies are from the Fermi level, and states are counted down to −12 eV, or −17 for In 5s and In 5p. A shell may have gaps between its marks, so its centre is a mean and needn't be a level. Weight in a distant band can pull a mark far out, and the centre too.", "Densities of states are of both spins, and are converged to about 5%, except beside narrow peaks and in dips. Those at the Fermi level are averaged over about 0.1 eV, so beside a steep edge they take in its tail.", "The rest of the states lies in shells that aren't named, such as most elements' outer s, or in no orbital, as between the atoms. Most metals' empty p shells aren't projected on, so their neighbours' counts and shares take in part of that weight.", "The empty d shell of Sr is projected on for the shares, and not for the counts.", "The d shell of Sr is wide enough to take in part of the neighbours' states, so its weight at the Fermi level can be too high.", "These states are calculated without spin–orbit coupling, which would split In 5p."], "structure": {"cell": {"a": 10.022, "b": 5.816, "c": 6.441, "beta": 104.36}, "sites": [["Sr", "4i", 0.3601, 0, 0.171], ["Pd", "4i", 0.1159, 0, 0.6718], ["Pd", "8j", 0.1395, 0.2608, 0.326], ["In", "2a", 0, 0, 0]], "relaxed_in": "r²SCAN", "starting_structure": "a calculated one from the Alexandria database"}, "values": {"filled_shells": {"Pd 4d": {"electrons_per_atom": 9.5, "centre_eV": -2.38, "lower_mark_eV": -3.8, "upper_mark_eV": -1.0}, "In 5s": {"electrons_per_atom": 1.3, "centre_eV": -5.92, "lower_mark_eV": -6.9, "upper_mark_eV": -1.4}, "In 5p": {"electrons_per_atom": 2.1, "centre_eV": -2.71, "lower_mark_eV": -4.4, "upper_mark_eV": -0.6}}, "states_at_the_fermi_level_per_eV_per_atom": 0.32, "mean_states_per_eV_per_atom_in_ranges_from_the_fermi_level": {"−1.5 to 0 eV": 1.15, "−0.3 to 0 eV": 0.42, "0 to 0.3 eV": 0.25, "0 to 1.5 eV": 0.36}, "shares_at_the_fermi_level_percent": {"Pd 4d": 43, "Sr 4d": 17, "In 5p": 11, "In 5s": 3, "the rest": 26}, "states_at_the_fermi_level_per_eV_per_atom_of_its_element": {"Sr 4d": 0.25, "Pd 4d": 0.21, "In 5s": 0.077, "In 5p": 0.32}}, "ground_state": {"method": "r²SCAN", "program": "our DFT code", "energy_above_hull_meV_per_atom": 61, "magnetic_order": "none"}, "notes_on_the_results": {"notes": ["Within 1.5 eV of the Fermi level the density of states, per eV and atom and averaged over about 0.1 eV, is highest (2.37) at the lower end of that range. Within 1.5 eV of the Fermi level it is lowest (0.21) at +0.30 eV."]}, "run_times": {"this_property": ["Our DFT code, r²SCAN single point with density of states, 2 runs (9 atoms, 294 k-points, 1,859-point k-mesh for the density of states): 35 to 46 s each on 16 vCPUs (AMD EPYC).", "Of these, the runs added for the analysis of the shells (methods run: r²SCAN) used 12 vCPU-minutes.", "Of these, the runs added for the analysis of the Fermi level (methods run: r²SCAN) used 9.3 vCPU-minutes.", "A calculation may also rest on runs that weren't added for it."]}}